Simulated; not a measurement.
{"formula": "Mg2Pb", "space_group": "Fm-3m", "property": "relaxed structure and ground state", "method": {"name": "LAK", "program": "VASP 6.6.1", "in_general": "The crystal is relaxed with density functional theory in VASP, a plane-wave PAW code, using LAK, a meta-GGA functional, with spin. DFT starts from a learned potential's guess (PET-MAD or PET-OMat) where that lies near the starting structure, and from the starting structure too where the guess goes far. A few collinear magnetic orders are tried wherever a moment survives, and the relaxation keeps the starting symmetry unless such an order lowers it. All this is at 0 K, for perfectly ordered crystals, without zero-point energy, spin–orbit coupling, a Hubbard U or long-range dispersion forces. VASP gives the energies, forces and stresses, and our own optimiser moves the atoms and the cell, with the stress corrected for the finite cutoff."}, "values": {"volume_Å3_per_atom": 27.79, "density_g_per_cm3": 5.09, "formation_energy_eV_per_atom": -0.03, "band_gap_eV": 0.0, "magnetic_order": "none"}, "structure": {"cell": {"a": 6.935}, "sites": [["Mg", "8c", 0.25, 0.25, 0.25], ["Pb", "4a", 0, 0, 0]], "relaxed_in": "LAK", "starting_structure": "a measured one from the Crystallography Open Database", "before_relaxation": {"space_group": "Fm-3m", "cell": {"a": 6.815}, "sites": [["Mg", "8c", 0.25, 0.25, 0.25], ["Pb", "4a", 0, 0, 0]]}}, "measured": ["Measured at an unlisted temperature: a = 6.815 Å (Fässler and Kronseder, Zeitschrift für Kristallographie - New Crystal Structures 214, 438, 1999; COD 8101623). The relaxed volume is 5.4% larger."], "notes_on_the_results": {"notes": ["Relaxed Mg₂Pb: space group Fm-3m, 3 atoms in the primitive cell, 27.79 Å³ per atom, 5.09 g/cm³", "Neighbours: Mg has 4 Pb at 3.00 Å and 6 Mg at 3.47 Å. Pb has 8 Mg at 3.00 Å [cube].", "Formation energy: −0.030 eV per atom, from hcp Mg (space group P6_3/mmc) and fcc Pb (space group Fm-3m).", "Magnetism: no moments survive from a start with parallel spins.", "Band gap (LAK): none, as the valence and conduction bands overlap, by at least 0.14 eV. The density of states at the Fermi level, averaged over about 0.1 eV, is 0.06 per eV per atom."]}, "run_times": {"this_calculation": ["VASP, LAK single point (3 atoms, 4×4×4 k-mesh, spin-polarised, light settings): 21 s on 4 vCPUs (AMD EPYC).", "The learned potential PET-OMat, finite-difference Hessian to precondition DFT's relaxation, 2 runs (3 atoms): 8 to 9 s each on 4 vCPUs (AMD EPYC).", "VASP, LAK relaxation, 2 runs (3 atoms, 3 steps): 70 s (6×6×6 k-mesh) and 1.9 min (11×11×11 k-mesh) on 4 vCPUs.", "VASP, LAK single point with band energies (3 atoms, 8×8×8 k-mesh, bands at 259 k-points): 2.8 min on 4 vCPUs (AMD EPYC).", "Together these used 26 vCPU-minutes."]}}